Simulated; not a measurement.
{"formula": "Y6Pd2O", "space_group": "P2_1/c", "property": "electric field gradients and quadrupole couplings", "method": {"name": "r²SCAN", "program": "dft", "known_error": "In our tests on 74 crystals, none a known magnet or with a U, 83 quadrupole couplings lay typically 10% from the measured ones, but small ones can be far off, and in four salts with nearly degenerate d orbitals Fe's Mössbauer splittings were mostly 1.6 to 3 times too large."}, "notes": ["The gradients are for atoms at rest. Vzz is the tensor's principal value of largest size. A coupling is the size of eQVzz/h, for the isotope's tabulated quadrupole moment Q (Stone, IAEA, INDC(NDS)-0833, 2021). A site's number counts its element's sites in the structure's order.", "The gradients are those of the magnetic state, whose order, uneven filling of the orbitals or slight distortion can give a site a gradient or an asymmetry that the structure's symmetry forbids. Where it makes a site's atoms differ, the largest is given. An NQR line leaves out the hyperfine field of that order, which would split it."], "caution": "Some of these results are doubtful; see the notes after them.", "values": {"sites": {"Y1": {"Vzz_1e21_V_per_m2": 3.38, "asymmetry": 0.95}, "Y2": {"Vzz_1e21_V_per_m2": 4.22, "asymmetry": 0.71}, "Y3": {"Vzz_1e21_V_per_m2": -2.42, "asymmetry": 0.7}, "Pd": {"Vzz_1e21_V_per_m2": null}, "O": {"Vzz_1e21_V_per_m2": -0.74, "asymmetry": 0.89, "Vzz_axis": "at 23° to its shortest bond (to Y)", "isotope": "17O", "quadrupole_coupling_size_MHz": 0.46, "highest_NQR_line_MHz": 0.124}}}, "structure": {"cell": {"a": 6.428, "b": 6.993, "c": 11.436, "beta": 122.06}, "sites": [["Y", "4e", 0.1172, 0.0293, 0.2427], ["Y", "4e", 0.2345, 0.685, 0.0607], ["Y", "4e", 0.3695, 0.1782, 0.0577], ["Pd", "4e", 0.3088, 0.103, 0.7571], ["O", "2a", 0, 0, 0]], "relaxed_in": "r²SCAN", "starting_structure": "a calculated one from the Alexandria database"}, "ground_state": {"method": "r²SCAN", "program": "dft", "energy_above_hull_meV_per_atom": 26, "magnetic_order": "ferromagnetic", "kind_of_order_is_decided_in_this_method": false}, "notes_on_the_results": {"notes": ["In 10²¹ V/m², Vzz comes out as +11.1 (asymmetry 0.29) at Pd. That isn't given as a value, since it's what is left of large parts that cancel, on which our codes have disagreed.", "By Löwdin's projections, O's p orbital along the axis of Vzz holds 1.68 electrons, and the two across it 1.67 each on average. These counts move charge from anions to cations, so they compare only between sites with like neighbours, and to about 0.03 electron. In our tests an imbalance of under 0.2 electron followed the gradient poorly.", "At Y1, Y2 and Y3, a coarser mesh of k-points may change the gradient by up to a quarter, or by 0.04 × 10²¹ V/m² where it is small.", "Where the asymmetry is near 1, Vzz's sign and axis say little.", "The remaining notes are on the crystal's structure and ground state.", "The magnetic order is undecided, since the lowest states are too close to rank with confidence. DFT often gives a metal weak moments that the real one lacks, so this one's may not be real."]}, "run_times": {"this_property": ["r²SCAN single point with electric field gradients, 2 runs (18 atoms, spin-polarised): 1.9 min (245 k-points) and 5.2 min (448 k-points) on 16 vCPUs (Intel Xeon).", "r²SCAN single point (18 atoms, 245 k-points, spin-polarised): 2.3 min on 16 vCPUs (Intel Xeon).", "Together these used 2.5 vCPU-hours."]}}